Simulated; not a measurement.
{"formula": "CaCrO(PO4)", "space_group": "C2/c", "property": "magnetic ground state among collinear orders", "method": {"name": "r²SCAN+U (U = 1 eV on Cr)", "program": "dft", "known_error": "On oxides and halides with a U in our tests, it told rightly whether a magnet has a net moment or is an antiferromagnet in 158 of 184, missed measured ordered moments by 0.3 μB on average, and gave an order to 10 of 11 that really have none. Its competing phases and elements may have used one too. Put on one zero, their energies agreed within 0.13 meV per atom in nine of ten, but about one magnetic run in fifty ended in another state."}, "notes": ["The moments are spins alone, and a site's is that within a sphere whose radius is about 0.4 of its atom's shortest bond.", "In our tests on oxides, the gap in r²SCAN with a U missed measured ones by 0.5 eV on average, and was about as often too wide as too narrow."], "caution": "Some of these results are doubtful; see the notes after them.", "values": {"magnetic_order": "antiferromagnetic", "kind_of_order_is_decided_in_this_method": true, "net_moment_μB_per_formula_unit": 0.0, "site_moments_μB": {"Cr": [2.26, -2.26]}, "list_of_orders": [{"order": "the ground state's order (spins opposed in all of the Cr–Cr pairs at 3.47 Å and all at 5.42 Å)", "energy_meV_per_magnetic_atom": -31}, {"order": "spins opposed in all of the Cr–Cr pairs at 3.47 Å and half at 5.42 Å", "energy_meV_per_magnetic_atom": -30}, {"order": "spins opposed in all of the Cr–Cr pairs at 3.47 Å and none at 5.42 Å", "energy_meV_per_magnetic_atom": -29}, {"order": "spins opposed in half of the Cr–Cr pairs at 3.47 Å and all at 5.42 Å", "energy_meV_per_magnetic_atom": -16.0}, {"order": "parallel spins", "energy_meV_per_magnetic_atom": 0}]}, "structure": {"cell": {"a": 6.556, "b": 8.622, "c": 6.942, "beta": 113.75}, "sites": [["Ca", "4e", 0, 0.3284, 0.25], ["Cr", "4a", 0, 0, 0], ["P", "4e", 0, 0.6813, 0.25], ["O", "4e", 0, 0.0785, 0.25], ["O", "8f", 0.1035, 0.2164, 0.6292], ["O", "8f", 0.1741, 0.4265, 0.9106]], "relaxed_in": "r²SCAN+U (U = 1 eV on Cr)", "starting_structure": "a calculated one from the Alexandria database"}, "ground_state": {"method": "r²SCAN+U", "program": "dft", "energy_above_hull_meV_per_atom": 65}, "notes_on_the_results": {"notes": ["By their coarse meshes of k-points, the list's energies can be several meV off.", "Spins are opposed in all of the Cr–Cr pairs at 3.47 Å. The spins form alternating (1 0 −1) layers, 2.8 Å apart.", "This is the lowest state found from ten collinear starts. The list's distances and energies, per Cr, are from rougher runs with fewer k-points, on the structure relaxed from parallel spins. With the two compared states relaxed and with the full k-points, this state lies 34 meV per Cr below parallel spins. The list leaves out further states, from −15.9 up."]}}